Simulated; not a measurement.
{"formula": "Ba4PdIn", "space_group": "P2_1/m", "property": "plasma frequency and Fermi velocity", "method": {"name": "r²SCAN", "program": "The DFT code and BoltzTraP2 26.3.1", "known_error": "In our tests on 28 metals, its plasma frequencies missed the measured ones by 13% in the median and were mostly too high, most of all in the magnets Fe and FeSn, at 1.7 and 2.6 times the measured."}, "notes": ["BoltzTraP2 interpolated the bands from 930 irreducible k-points. The sums over the Fermi surface are at 300 K, without spin–orbit coupling. The plasma frequency is Drude's, unscreened. All electrons are taken to have one mean free path λ, which isn't calculated. Correlations that make electrons heavier are left out."], "values": {"plasma_frequency_eV": 1.87, "rms_fermi_velocity_1e5_m_per_s": 2.43, "resistivity_times_mean_free_path_1e-16_ohm_m2": 36.8, "lowest_plasma_frequency_eV": 1.67, "highest_plasma_frequency_eV": 2.07, "resistivity_times_mean_free_path_along_best_axis_1e-16_ohm_m2": 29.7, "resistivity_times_mean_free_path_along_worst_axis_1e-16_ohm_m2": 47.0}, "structure": {"cell": {"a": 6.251, "b": 8.633, "c": 9.377, "beta": 101}, "sites": [["Ba", "2e", 0.1209, 0.25, 0.0572], ["Ba", "2e", 0.7772, 0.25, 0.6254], ["Ba", "4f", 0.3439, 0.5191, 0.7521], ["Pd", "2e", 0.6093, 0.25, 0.9552], ["In", "2e", 0.2264, 0.25, 0.428]], "relaxed_in": "r²SCAN", "starting_structure": "a calculated one from the Alexandria database"}, "ground_state": {"method": "r²SCAN", "program": "dft", "energy_above_hull_meV_per_atom": 64, "magnetic_order": "none"}, "notes_on_the_results": {"notes": ["The plasma frequency is 2.07 eV at 7° from [101], 1.83 along b and 1.67 at 16° from [10−1], with a root mean square of 1.87. On their own k-mesh, these sums have 0.93 states per eV and atom at the Fermi level.", "The resistivity times λ is 29.7 × 10⁻¹⁶ Ω m² at 10° from [101], 37.7 along b and 47.0 at 13° from [10−1], with a harmonic mean of 36.8."]}, "run_times": {"this_property": ["r²SCAN single point with band energies, 7 runs (12 atoms, 108 k-points): from 13 s (bands at 52 k-points) to 2.3 min (bands at 930 k-points) on 16 vCPUs, summing to 6.1 min.", "BoltzTraP2, band interpolation and Boltzmann transport, 4 runs (12 atoms): from 2 s (9 bands, 52 irreducible k-points) to 5 s (9 bands, 930 irreducible k-points) on 4 vCPUs (AMD EPYC), summing to 11 s.", "Together these used 98 vCPU-minutes."]}}